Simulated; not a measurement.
{"formula": "Cs4Ga2Se5", "space_group": "P-1", "property": "relaxed structure and formation energy", "method": {"name": "r²SCAN+rVV10", "program": "dft"}, "notes": ["The hull is built from a list of measured and predicted phases of these elements, in the same method. Most of those were relaxed by a learned potential and then loosely by DFT, which in a few left the potential's cell as it was.", "A label such as Cs1 counts that element's sites, in the structure's order.", "The formation energy is relative to bcc Cs, α-Ga and trigonal Se.", "Our list of phases has no other structure of this formula, so none was compared.", "The gap in r²SCAN+rVV10 is typically 20 to 30% too narrow, by our tests."], "values": {"formation_energy_eV_per_atom": -1.261, "energy_above_hull_meV_per_atom": 3, "cohesive_energy_eV_per_atom": 3.32, "band_gap_eV": 2.68, "gap_is_direct": false, "least_direct_gap_eV": 2.69, "density_g_per_cm3": 4.54, "volume_Å3_per_atom": 35.44, "magnetic_order": "none", "dimensions_of_bonding": 3, "is_polar": false, "nearest_neighbours_Å": {"Ga–Se": 2.36, "Cs–Se": 3.36}, "neighbours": {"Cs1": "7 Se at 3.36 to 4.22 Å, 1 Cs at 3.93 Å and 3 Ga (1 at 4.18, 1 at 4.22 and 1 at 4.32 Å) [1 more Se at 4.97 Å]", "Cs2 and Cs4": "8 Se at 3.46 to 4.16 Å and 2 Ga at 3.90 to 4.12 Å", "Cs3": "5 Se at 3.54 to 3.71 Å", "Ga1 and Ga2": "4 Se at 2.36 to 2.53 Å [GaSe₄ tetrahedron, angles 93 to 119°]", "Se1 and Se4": "2 Ga at 2.39 to 2.53 Å (83 to 84° apart) and 6 Cs at 3.55 to 4.22 Å", "Se2 and Se5": "1 Ga at 2.36 Å and 6 Cs at 3.36 to 3.83 Å", "Se3": "2 Ga at 2.43 and 2.45 Å (83° apart) and 4 Cs at 3.59 to 3.73 Å"}, "shortest_distances_of_other_pairs_Å": {"Ga–Ga": 3.22, "Cs–Cs": 3.78}, "lowest_mixture_of_other_formulas": [{"formula": "Cs3GaSe3", "space_group": "P2_1/c", "share_of_atoms": 0.636, "formation_energy_eV_per_atom": -1.312, "structure_is_from": "the Materials Project"}, {"formula": "CsGaSe2", "space_group": "C2/c", "share_of_atoms": 0.364, "formation_energy_eV_per_atom": -1.182, "structure_is_from": "Alexandria"}], "energy_above_that_mixture_meV_per_atom": 3}, "measured": ["Measured at an unlisted temperature: a = 7.870 Å, b = 9.420 Å, c = 11.282 Å, α = 76.16°, β = 86.57° and γ = 80.88° (Zeitschrift für Kristallographie 166, 283, 1984; COD 8104415). The relaxed volume is 2.8% smaller. In the measured cell, the relaxed fractional coordinates put every atom within 0.09 Å of its measured place.", "Measured: volume 36.44 Å³/atom (diffraction)."], "structure": {"cell": {"a": 7.726, "b": 9.436, "c": 11.179, "alpha": 75.84, "beta": 87.34, "gamma": 80.62}, "sites": [["Cs", "2i", 0.0375, 0.1155, 0.2459], ["Cs", "2i", 0.2127, 0.5763, 0.3683], ["Cs", "2i", 0.4194, 0.8249, 0.5885], ["Cs", "2i", 0.4176, 0.7918, 0.9981], ["Ga", "2i", 0.0947, 0.4127, 0.9015], ["Ga", "2i", 0.2723, 0.2186, 0.7088], ["Se", "2i", 0.092, 0.1602, 0.9003], ["Se", "2i", 0.1382, 0.1922, 0.5315], ["Se", "2i", 0.2034, 0.4543, 0.0885], ["Se", "2i", 0.2687, 0.4837, 0.7191], ["Se", "2i", 0.4422, 0.9166, 0.2623]], "relaxed_in": "r²SCAN+rVV10", "before_relaxation": {"source": "a measured one from the Crystallography Open Database", "space_group": "P-1", "cell": {"a": 7.87, "b": 9.42, "c": 11.282, "alpha": 76.16, "beta": 86.57, "gamma": 80.88}, "sites": [["Cs", "2i", 0.0469, 0.1104, 0.2491], ["Cs", "2i", 0.2082, 0.5768, 0.3681], ["Cs", "2i", 0.4179, 0.8255, 0.5884], ["Cs", "2i", 0.4189, 0.7894, 0.9983], ["Ga", "2i", 0.0952, 0.4125, 0.9023], ["Ga", "2i", 0.2743, 0.2194, 0.7108], ["Se", "2i", 0.0943, 0.1607, 0.8988], ["Se", "2i", 0.144, 0.192, 0.5346], ["Se", "2i", 0.1974, 0.4553, 0.0877], ["Se", "2i", 0.2661, 0.4862, 0.7191], ["Se", "2i", 0.4454, 0.9118, 0.2635]]}}, "notes_on_the_results": {"notes": ["DFT reaches this structure both by itself and after a learned potential has taken the relaxation's first steps. No distortion of lower symmetry was looked for, except any that an order of spins or orbitals brings, so the crystal may be unstable against one.", "Through its 4 Se, Ga1 shares edges with 2 Ga. Through its 4 Se, Ga2 shares an edge with 1 Ga. That count leaves out Cs.", "No moments survive from a start with parallel spins.", "The band gap is indirect, from Γ to a point near k = (0.33, 0.33, 0). The least direct gap lies at a point near k = (0.37, 0.31, −0.02). Here k is in the reciprocal axes of the conventional cell."], "on_the_method": {"known_error": "On compounds with a large volume per atom in our tests, it missed measured formation enthalpies by 0.06 eV per atom and volumes by 1.7% on average. Its competing phases and elements may have used any of our builds. Put on one zero, their energies agreed within 0.13 meV per atom in nine of ten, but about one magnetic run in fifty ended in another state."}}, "run_times": {"relaxation_and_ground_state": ["The learned potential PET-MAD, first guess at the structure, which DFT may not use (22 atoms): 16 s on 4 vCPUs (AMD EPYC).", "r²SCAN+rVV10 single point, 2 runs (22 atoms, spin-polarised): 13 s (12 k-points) and 15 s (18 k-points) on 16 vCPUs (AMD EPYC).", "r²SCAN+rVV10 relaxation, 4 runs (22 atoms): from 14 s (18 k-points, 2 steps) to 47 s (12 k-points, 10 steps) on 16 vCPUs (AMD EPYC), summing to 1.8 min.", "r²SCAN+rVV10 single point with band energies, 2 runs (22 atoms, 18 k-points): 24 s (bands at 32 k-points) and 30 s (bands at 65 k-points) on 16 vCPUs (AMD EPYC).", "Together these used 52 vCPU-minutes."]}}